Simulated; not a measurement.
{"property": "capture of carriers at a defect's level", "host": "α-Al₂O₃", "formula": "Al2O3", "space_group": "R-3c", "defect": "Ag on a site of Al", "symbol": "Ag_Al", "level": "(-1/-2)", "series": ["Capture at the levels of Ag_Al in α-Al₂O₃", "Capture at the (-1/-2) level of Ag_Al in α-Al₂O₃, alone and with a neighbouring defect", "Capture at the (-1/-2) level of defects on a site of Al in α-Al₂O₃", "Capture at the (-1/-2) level of Ag on a cation's site, in several hosts"], "method": "Every value is calculated by DFT, and not measured, in our plane-wave PAW DFT code. Each is under its method's name: the screened hybrid HSE06; DD-r²SCAN, which is r²SCAN with a share of 1/ε∞ = 0.322 of unscreened exact exchange; the middle-range hybrid HISS; or plain r²SCAN, whose gap is too narrow. The cell has 190 sites, on r²SCAN's lattice, with one mean-value k-point and smooth cutoffs centred on 510 eV (HSE06 and HISS) and 540 eV (DD-r²SCAN and r²SCAN). Each charge's start came from a search of many sites, shapes and spins in r²SCAN and HSE06. HSE06 relaxed those starts. To find two states that a downhill path joins, one charge's structure is then given the other charge and relaxed. Each method relaxed both states at those spins, and followed each along the line through the minima, with closed shells kept unpolarised. Lower electronic states were searched for at both minima's structures, and not at the other points. The points take a looser SCF tolerance than the default, which moved a test's energy by under 0.2 meV. Where the carrier leaves its orbital on the defect, the difference of the two curves is extended as a straight line. Levels have Kumagai and Oba's correction (Phys. Rev. B 89, 195205), and count from that method's own band edges. The ions beyond the cell are added, as a second vibration that a point charge displaces, to the relaxation energies, Huang–Rhys factors, light, barriers and cross-sections. Cross-sections follow Alkauskas, Yan and Van de Walle (Phys. Rev. B 90, 075202), on each method's anharmonic curves. All take HSE06's electron–phonon coupling with the bands within 26 meV of the edge, uncorrected for the cell's charge, and a point charge's Sommerfeld factor at HSE06's harmonic mean mass. That analysis is by our own code. There is no spin–orbit coupling, dispersion term, vibrational entropy or narrowing of the gap by vibrations.", "lab_check": {"result": "This kind missed most of the marks that were set before it was compared with measurements. Only its levels passed. The figures are HSE06's, mostly for Si, Ge and GaN, and no gate oxide or silicon nitride was checked.", "levels": "Passed in HSE06 and DD-r²SCAN, and missed in the other two. 55 of 57 were found, and missed by 0.13 eV on average (10% of the gap), and by up to 0.67. DD-r²SCAN's missed by 0.13, HISS's by 0.18 and r²SCAN's by 0.28. Differences within a host missed by 0.14 eV, which is 90% of their mean size, though those over 0.2 eV had the right sign in 93% of pairs. The only three in oxides (Ga₂O₃ and ZnO) were all about 0.4 eV too shallow (34 to 71% of their depth). HSE06's gaps of GaN and AlN are 8% too narrow, and the other hybrids' 5 to 16% too wide. Oxides' gaps may be further off.", "relaxation_energies": "Missed. 20 were too large by 0.17 eV on average (53% of the measured mean), as an offset and not a factor, and the other hybrids' were larger still. In GaN about 0.07 eV of that comes from how the measured ones are defined. Changes within a host were good to 28%, and those over 0.1 eV had the right sign in 96% of pairs. Ten phonon energies were 37% too low, largely as they leave out the ions beyond the cell.", "light": "Missed. All 16 energies were too low, by 0.45 eV on average (17%; DD-r²SCAN's missed by 12% and HISS's by 11%) and by up to 1.3 in ZnO, though changes over 0.2 eV within a host all had the right sign. Ten widths in GaN were within 11% on average, but their order was unreliable.", "cross_sections": "Missed badly. 30 of 44 got a value. The 16 that release under three times their relaxation energy were off by a median factor of 10, and by up to 10⁵. The other 14 were off by a median factor of about 6,000, and by up to 10¹⁰ or more, nearly all too low, as were all 7 at attractive centres.", "barriers": "Missed. The cross-sections' own had a value for only 11, which missed by 0.02 eV on average, or as much as their size. Of the 16 classical barriers on the curves, 8 were under 0.1 eV, and the rest were 0.12 to 2.3 eV. So a high barrier or a small cross-section here doesn't show that the real capture is slow."}, "known_error": "A random sample, of 69 levels of 25 defects, was repeated in HSE06 in a cell about twice as large, at one k-point. In gaps over 2 eV the levels moved by 0.3% of the gap on average, the relaxation energies by 1.5% of their mean and the barriers by 5% of theirs. In narrower gaps those were 1.3%, 7% and 27%, the last mostly in a few cases. Cross-sections typically moved under twofold, but at worst by over 10⁵ (in Ge). By the later, fuller set of those repeats, about one in nine distances between the minima, and one in seven Huang–Rhys factors, moved by 10% or more. Searching 26 crossings in all coordinates changed their barriers by about 20% of their mean, and lowered 5 by over 0.1 eV. In a small cell, VASP's HSE06 repeated 172 sums of the two relaxation energies to 0.3% of their mean in the wider gaps, and to 0.5% in the narrower. In one more it ended in another electronic state, and was 55% higher. A barrier that rests on an extended curve is rough. Searching 47 defects again, with three times the random moves, found a state that was over 0.1 eV lower at 5 of their 154 stable charges (3%), all in oxides.", "definitions": "Q is the mass-weighted distance along the straight line from the higher charge's minimum (x = 0) to the lower's (x = 1). A charge's relaxation energy is its energy at the other's structure above its own minimum. Its phonon energy is from the cell's curvature along Q about that minimum, and its Huang–Rhys factor counts the phonons in its relaxation. A barrier on the curves is the least classical energy at which the two states meet, with the carrier at its band's edge. Tunnelling or a crossing off the line can make a real activation energy far lower, and a repulsive centre's field adds to it. Marcus's is (released − λ)²/4λ, for the mean relaxation energy λ, where the two are within twofold. A capture is inverted if it releases more than the final charge's relaxation energy. Light's energies are vertical ones, between the level and that band's edge. They're given where they lie in the gap and both charges keep the carrier on the defect, and don't show that it glows. A width is at half height, for a Gaussian. It takes one vibration along the line for all those in the cell, and so is narrower than they would give wherever soft and stiff ones both take part. A cross-section is for direct capture by many phonons alone, into one final structure, and is the coefficient over √(3kT/m), with the density-of-states mass. It leaves out capture through excited or hydrogen-like states, other vibrations, Auger capture and light, so a real one can be far larger. The carrier is taken to be in its band, though many oxides trap holes by themselves. A host's atom between the sites, with an empty site beside it, has sometimes just swung aside by about 1 Å, with its bonds whole. A small v is a vacancy.", "band_gap_eV": {"HSE06": 8.11, "DD-r²SCAN": 10.15, "HISS": 9.45, "r²SCAN": 7.15}, "level_above_valence_band_eV": {"HSE06": 3.72, "DD-r²SCAN": 4.67, "HISS": 4.27, "r²SCAN": 3.12}, "distance_between_the_minima_u½Å": {"HSE06": 3.95, "DD-r²SCAN": 3.9, "HISS": 3.92, "r²SCAN": 3.77}, "longest_move_of_an_atom_Å": {"HSE06": 0.35, "DD-r²SCAN": 0.34, "HISS": 0.34, "r²SCAN": 0.33}, "part_of_each_relaxation_energy_from_ions_beyond_the_cell_eV": 0.39, "states": [{"charge": -1, "net_spin_μB": 1, "structure_in_HSE06": "One Ag lies on a 6-fold site of Al, with 6 O at 2.04 to 2.33 Å.", "relaxation_energy_eV": {"HSE06": 1.44, "DD-r²SCAN": 1.54, "HISS": 1.57, "r²SCAN": 1.31}, "phonon_energy_meV": {"HSE06": 27, "DD-r²SCAN": 28, "HISS": 28, "r²SCAN": 26}, "Huang_Rhys_factor": {"HSE06": 43.0, "DD-r²SCAN": 44.0, "HISS": 45.0, "r²SCAN": 39.0}}, {"charge": -2, "net_spin_μB": 0, "structure_in_HSE06": "One Ag lies 0.52 Å from a 6-fold site of Al, with 6 O at 2.08 to 2.53 Å.", "relaxation_energy_eV": {"HSE06": 1.54, "DD-r²SCAN": 1.64, "HISS": 1.66, "r²SCAN": 1.41}, "phonon_energy_meV": {"HSE06": 24, "DD-r²SCAN": 25, "HISS": 25, "r²SCAN": 24}, "Huang_Rhys_factor": {"HSE06": 51.0, "DD-r²SCAN": 53.0, "HISS": 54.0, "r²SCAN": 46.0}}], "electron_capture": {"reaction": "Ag_Al(-1) + e⁻ → Ag_Al(-2)", "centre": "repulsive", "energy_released_eV": {"HSE06": 4.4, "DD-r²SCAN": 5.48, "HISS": 5.18, "r²SCAN": 4.03}, "barrier_on_the_curves_eV": {"DD-r²SCAN": "over 2.5"}, "Marcus's_barrier_eV": {"HSE06": 1.42, "DD-r²SCAN": 2.38, "HISS": 1.97, "r²SCAN": 1.32}, "emitted_light_eV": {"HSE06": 2.86, "DD-r²SCAN": 3.84, "HISS": 3.52, "r²SCAN": 2.63}, "its_width_at_0_K_eV": {"HSE06": 0.63, "DD-r²SCAN": 0.65, "HISS": 0.65, "r²SCAN": 0.61}, "absorbed_light_that_frees_the_carrier_eV": {"HSE06": 5.84, "DD-r²SCAN": 7.02, "HISS": 6.75, "r²SCAN": 5.34}, "doubts_on_the_cross_section": "The coupling is that of one of several orbitals of nearly the same energy, so the carrier's own may differ.", "direct_multiphonon_cross_section_at_300_K_cm²": {"HSE06": "under 1e-24", "DD-r²SCAN": "under 1e-24", "HISS": "under 1e-24", "r²SCAN": "under 1e-24"}}, "hole_capture": {"reaction": "Ag_Al(-2) + h⁺ → Ag_Al(-1)", "centre": "attractive", "energy_released_eV": {"HSE06": 3.72, "DD-r²SCAN": 4.67, "HISS": 4.27, "r²SCAN": 3.12}, "barrier_rests_on_an_extended_curve_in": "HSE06, DD-r²SCAN, HISS and r²SCAN", "Marcus's_barrier_eV": {"HSE06": 0.84, "DD-r²SCAN": 1.49, "HISS": 1.09, "r²SCAN": 0.57}, "emitted_light_eV": {"HSE06": 2.28, "DD-r²SCAN": 3.13, "HISS": 2.7, "r²SCAN": 1.81}, "its_width_at_0_K_eV": {"HSE06": 0.59, "DD-r²SCAN": 0.6, "HISS": 0.6, "r²SCAN": 0.57}, "absorbed_light_that_frees_the_carrier_eV": {"HSE06": 5.25, "DD-r²SCAN": 6.31, "HISS": 5.93, "r²SCAN": 4.52}, "doubts_on_the_cross_section": "The coupling along the line is very weak, as it is where symmetry forbids it, so other vibrations, or a band just past the edge, may carry the capture. An attractive centre often captures much faster through its hydrogen-like states.", "direct_multiphonon_cross_section_at_300_K_cm²": {"HSE06": 2.3e-23, "DD-r²SCAN": "under 1e-24", "HISS": "under 1e-24", "r²SCAN": 6.8e-21}, "in_HSE06": {"coupling_eV_per_u½Å": 0.0023, "coupling_taken_at": "Ag_Al(-1)", "Sommerfeld_factor_at_300_K": 31.0, "coefficient_at_300_K_cm³_per_s": 1.9e-16, "cross_section_cm²": {"150 K": 3.5e-24, "450 K": 2.2e-22}, "its_activation_energy_near_300_K_eV": 0.12}}, "agreement_between_methods": {"the_level_lies": {"in the gap's lower half": "HSE06, DD-r²SCAN, HISS and r²SCAN"}, "the_lower_barrier_on_the_curves_is": {"the hole's": "HSE06, DD-r²SCAN, HISS and r²SCAN"}, "the_electron's_capture_is": {"inverted": "HSE06, DD-r²SCAN, HISS and r²SCAN"}, "the_hole's_capture_is": {"inverted": "HSE06, DD-r²SCAN, HISS and r²SCAN"}, "range_of_λ_among_the_hybrids_as_percent_of_its_mean": 8}, "atoms_in_HSE06": {"orbital_that_takes_the_carrier": "By Löwdin's projections at x = 0.5 and one k-point, which can make like atoms differ, it has 50% on Ag1 (mostly d), 13% on O1 (mostly p), 13% on O2 (mostly p), 8% on O4 (mostly p) and 8% on O5 (mostly p), and 0% on the half of the atoms that is furthest from the defect.", "bonds_and_near_distances_that_change_most_Å_from_-1_to_-2": ["O4–Ag1 2.206 → 2.527", "O5–Ag1 2.209 → 2.527", "O6–Ag1 2.330 → 2.527", "O7–Al2 2.001 → 2.113", "Al3–O8 2.022 → 2.113", "Al1–O5 1.956 → 1.874"], "columns": "atom | place at x = 0, in Å from the defect's middle | move to x = 1, in Å | moments at x = 0 and 1, in μB | Bader charges likewise", "nearest_atoms": ["Ag1 | 0.00 0.00 0.00 | 0.01 0.00 0.34 | 0.53 0.00 | 1.04 0.61", "O1 | -1.04 -1.59 0.74 | -0.09 -0.12 -0.03 | 0.11 0.00 | -1.56 -1.65", "O2 | 1.90 -0.14 0.73 | 0.15 0.01 -0.03 | 0.11 0.00 | -1.56 -1.65", "O3 | -0.87 1.79 0.74 | -0.03 0.04 -0.03 | 0.00 0.00 | -1.65 -1.65", "O4 | -1.53 -0.05 -1.59 | -0.03 0.02 -0.05 | 0.10 0.00 | -1.60 -1.70", "O5 | 0.75 1.35 -1.58 | 0.01 0.02 -0.06 | 0.10 0.00 | -1.60 -1.70", "O6 | 0.86 -1.36 -1.69 | -0.04 0.02 0.05 | 0.00 0.00 | -1.68 -1.70", "Al1 | 0.02 -0.03 -2.77 | -0.02 0.03 0.09 | 0.00 0.00 | 2.59 2.59", "Al2 | -2.37 -1.39 -0.65 | 0.05 0.04 -0.03 | 0.00 0.00 | 2.59 2.59", "Al3 | -0.01 2.75 -0.64 | 0.01 -0.07 -0.04 | 0.00 0.00 | 2.59 2.59"]}, "curves_in_HSE06": {"columns": "x | Q in u½Å | the cell's energy in eV above its own minimum, of Ag_Al(-1) | of Ag_Al(-2). Brackets mark a point that the curve leaves out, as one charge's electrons are changing their state there or before it, and a dash one that wasn't obtained.", "points": ["-1.19 | -4.71 | 2.629 | 6.342", "-0.91 | -3.60 | 1.429 | 4.636", "-0.63 | -2.48 | 0.629 | 3.243", "-0.34 | -1.34 | 0.169 | 2.118", "0.00 | 0.00 | 0.000 | 1.140", "0.25 | 0.99 | 0.078 | 0.628", "0.50 | 1.97 | 0.293 | 0.274", "0.75 | 2.96 | 0.621 | 0.067", "1.00 | 3.95 | 1.044 | 0.000", "1.36 | 5.37 | (1.701) | 0.135", "1.76 | 6.94 | – | 0.595", "2.17 | 8.56 | – | 1.398", "2.60 | 10.26 | – | 2.605"]}, "host_crystal": {"primitive_cell_Å": ["-4.7596 0.0000 0.0000", "2.3798 -4.1219 0.0000", "-2.3798 1.3740 4.3321"], "supercell_matrix": [[-2, -3, -1], [0, 2, -1], [3, 0, -1]], "nearest_image_Å": 12.7, "means_over_directions_in_r²SCAN": {"optical_permittivity": 3.1, "static_permittivity": 10.1, "mean_longitudinal_optical_phonon_meV": 108}, "masses_of_one_band_and_valley_in_HSE06": {"electron": {"density_of_states": 0.38, "harmonic_mean": 0.38}, "hole": {"density_of_states": 2.1, "harmonic_mean": 0.9}}}, "run_times": ["HSE06 relaxation and search for lower electronic states in our DFT code, 3 runs (190 atoms): 20 to 33 s each on one H100.", "HSE06 in our DFT code: both charges' relaxations, the points of both curves, and the searches for lower electronic states (190 atoms): 157 s on one H100.", "HSE06 relaxation of the perfect supercell, and band edges in the primitive cell, in our DFT code (190 atoms): 22 s on one H200.", "HSE06 electron–phonon couplings with the band edges in our DFT code (190 atoms): 111 s on one H100.", "DD-r²SCAN in our DFT code: both charges' relaxations, the points of both curves, and the searches for lower electronic states (190 atoms): 225 s on one H100.", "DD-r²SCAN relaxation of the perfect supercell, and band edges in the primitive cell, in our DFT code (190 atoms): 14 s on one H200.", "HISS in our DFT code: both charges' relaxations, the points of both curves, and the searches for lower electronic states (190 atoms): 225 s on one H100.", "HISS relaxation of the perfect supercell, and band edges in the primitive cell, in our DFT code (190 atoms): 28 s on one H200.", "r²SCAN in our DFT code: both charges' relaxations, the points of both curves, and the searches for lower electronic states (190 atoms): 717 s on 32 vCPUs (AMD EPYC 9755).", "r²SCAN relaxation of the perfect supercell, and band edges in the primitive cell, in our DFT code (190 atoms): 12 s on 32 vCPUs (AMD EPYC)."]}